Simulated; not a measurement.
{"formula": "InP", "space_group": "F-43m", "property": "the gap and the moments in a hybrid functional", "method": {"name": "a hybrid functional, starting from the crystal as relaxed in r²SCAN+rVV10", "program": "dft", "settings": {"hybrid": "PBE0"}, "run_in": "PBE0", "as_run": ["The DFT code calculated the crystal as relaxed in r²SCAN+rVV10, with no atom moved, in PBE0, which has 25% exact exchange at every range, with the rest of exchange and correlation from PBE."], "in_general": "Bands and any moments are made self-consistent in the hybrid from the ground state's magnetic order, with atoms held and without spin–orbit coupling. The less a crystal screens, the more exact exchange it needs. In our tests against 125 nonmagnetic solids' measured gaps, HSE06 was mostly nearer where PBE0 gave under 5 eV, which averaged 0.5 too wide. PBE0 was nearer above. Beyond 6.5 eV both fell short. The DFT code gives the levels and the moments, and our own scripts find the band edges among them."}, "notes": ["The DFT code calculated the crystal as relaxed in r²SCAN+rVV10, with no atom moved, in PBE0, which has 25% exact exchange at every range, with the rest of exchange and correlation from PBE."], "structure": {"cell": {"a": 5.886}, "sites": [["In", "4a", 0, 0, 0], ["P", "4c", 0.25, 0.25, 0.25]], "relaxed_in": "r²SCAN+rVV10", "starting_structure": "a measured one from the Crystallography Open Database"}, "values": {"band_gap_by_PBE0_in_eV": 2.01}, "notes_on_the_results": {"notes": ["Band gap (PBE0): 2.01 eV, direct, at Γ. r²SCAN+rVV10's own gap is 1.06 eV, and direct."]}, "run_times": {"this_calculation": ["PBE0 single point with band energies (2 atoms, 7×7×7 k-mesh, bands at 2 k-points): 7 s on 16 vCPUs (Intel Xeon)."]}}